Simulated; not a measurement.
{"formula": "Tl2CaCoF6", "space_group": "R-3m", "property": "magnetic ground state among collinear orders", "method": {"name": "r²SCAN+U (U = 2.3 eV on Co)", "program": "dft", "known_error": "On oxides and halides with a U in our tests, it told rightly whether a magnet has a net moment or is an antiferromagnet in 158 of 184, missed measured ordered moments by 0.3 μB on average, and gave an order to 10 of 11 that really have none. Its competing phases and elements may have used any of our builds. Put on one zero, their energies agreed within 0.13 meV per atom in nine of ten, but about one magnetic run in fifty ended in another state."}, "notes": ["The moments are spins alone, and a site's is that within a sphere whose radius is about 0.4 of its atom's shortest bond.", "The values with spin–orbit coupling rest on a further run, with no atom moved and the spins started along c. All the others leave it out.", "In our tests on five chlorides and bromides, the gap in r²SCAN with a U was up to 1.5 eV too narrow. We have tested no fluoride, whose gap may be several eV too narrow.", "With spin–orbit coupling a gap in r²SCAN+U is usually too narrow, so it needn't be nearer the real one than the gap without.", "With a U, an order of the d orbitals can distort a crystal far more than it really does."], "caution": "Some of these results are doubtful; see the notes after them.", "values": {"magnetic_order": "ferromagnetic", "kind_of_order_is_decided_in_this_method": false, "net_moment_μB_per_formula_unit": 3.0, "magnetisation_T": 0.22, "site_moments_μB": {"Co": 2.66}, "with_spin_orbit": {"sizes_of_spin_moments_μB": {"Co": 2.65}, "net_spin_moment_μB_per_formula_unit": 3.0}, "without_it_on_the_same_k_points": {"sizes_of_spin_moments_μB": {"Co": 2.66}, "net_spin_moment_μB_per_formula_unit": 3.0}, "list_of_orders": [{"order": "spins opposed in 2/3 of the Co–Co pairs at 6.05 Å and 1/3 at 6.07 Å", "energy_meV_per_magnetic_atom": -0.3}, {"order": "spins opposed in none of the Co–Co pairs at 6.05 Å and all at 6.07 Å", "energy_meV_per_magnetic_atom": -0.2}, {"order": "spins opposed in 2/3 of the Co–Co pairs at 6.05 Å and 2/3 at 6.07 Å", "energy_meV_per_magnetic_atom": 0.0}, {"order": "parallel spins", "energy_meV_per_magnetic_atom": 0}]}, "structure": {"cell": {"a": 6.045, "c": 14.891}, "sites": [["Tl", "6c", 0, 0, 0.247], ["Ca", "3a", 0, 0, 0], ["Co", "3b", 0, 0, 0.5], ["F", "18h", 0.1611, 0.8389, 0.5781]], "relaxed_in": "r²SCAN+U (U = 2.3 eV on Co)", "starting_structure": "a calculated one from the Alexandria database"}, "ground_state": {"method": "r²SCAN+U", "program": "dft", "energy_above_hull_meV_per_atom": 11}, "notes_on_the_results": {"notes": ["By their coarse meshes of k-points, the list's energies can be several meV off.", "The lowest orders that were compared lie within 1 meV per magnetic atom of each other, so in this method the crystal would order only below about 10 K, if at all, unless other pairs of spins couple more strongly.", "The crystal's structure is within 0.1 Å of space group Fm-3m.", "The crystal's relaxation began in space group I4/mmm with 10 atoms in the primitive cell, and didn't keep that symmetry.", "The magnetic order is undecided, since the lowest states are too close to rank with confidence. One of them has opposed spins and no net moment, and the values are for another.", "No state is clearly lower than this one, of those found from five collinear starts. The list's distances and energies, per Co, are from rougher runs with fewer k-points, on the structure relaxed from parallel spins. With the two compared states relaxed and with the full k-points, the best other state lies 0.3 meV per Co lower. That is so slight that parallel spins are shown by convention. The list leaves out the state without moments, which lies at +2854.", "The electrons with a U may settle in several states, and this is the lowest that a search found in this cell. The orbitals with a U have less symmetry than the starting structure, and the atoms were free to follow. A run that starts from free atoms' orbitals, with high parallel spins, ends instead in another insulating state. That lies 10 meV per atom above the lowest state that a search of the orbitals finds, with both on a starting guess that a learned potential had relaxed and DFT hadn't."]}}